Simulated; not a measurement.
{"formula": "Cr2Se2BrCl", "space_group": "Pmm2", "property": "electric field gradients and quadrupole couplings", "method": {"name": "r²SCAN+rVV10", "program": "dft", "known_error": "In our tests on 74 crystals, none a known magnet or with a U, 83 quadrupole couplings lay typically 10% from the measured ones, but small ones can be far off, and in four salts with nearly degenerate d orbitals Fe's Mössbauer splittings were mostly 1.6 to 3 times too large."}, "notes": ["The gradients are for atoms at rest. Vzz is the tensor's principal value of largest size. A coupling is the size of eQVzz/h, for the isotope's tabulated quadrupole moment Q (Stone, IAEA, INDC(NDS)-0833, 2021). A site's number counts its element's sites in the structure's order.", "The gradients are those of the magnetic state, whose order, uneven filling of the orbitals or slight distortion can give a site a gradient or an asymmetry that the structure's symmetry forbids. Where it makes a site's atoms differ, the largest is given. An NQR line leaves out the hyperfine field of that order, which would split it.", "The remaining notes are on the crystal's structure and ground state.", "Without a U, the gap in r²SCAN+rVV10 of a compound with moments on an open d shell can be several times too narrow.", "r²SCAN+rVV10 can choose the wrong magnetic order, or give one to a crystal that really has none."], "caution": "Some of these results are doubtful; see the notes after them.", "structure": {"cell": {"a": 3.565, "b": 5.037, "c": 7.513}, "sites": [["Cr", "1a", 0, 0, 0], ["Cr", "1d", 0.5, 0.5, 0.2851], ["Se", "1b", 0, 0.5, 0.0516], ["Se", "1c", 0.5, 0, 0.2344], ["Br", "1b", 0, 0.5, 0.5192], ["Cl", "1c", 0.5, 0, 0.7893]], "relaxed_in": "r²SCAN+rVV10", "starting_structure": "a calculated one, made by putting other elements into a structure from the Materials Project or the Crystallography Open Database and relaxing it with the learned potential PET-OMat"}, "values": {"sites": {"Cr1": {"Vzz_1e21_V_per_m2": 3.29, "asymmetry": 0.43, "isotope": "53Cr", "quadrupole_coupling_size_MHz": 11.9, "highest_NQR_line_MHz": 6.14}, "Cr2": {"Vzz_1e21_V_per_m2": 3.25, "asymmetry": 0.32, "isotope": "53Cr", "quadrupole_coupling_size_MHz": 11.8, "highest_NQR_line_MHz": 5.99}, "Se1": {"Vzz_1e21_V_per_m2": 5.54, "asymmetry": 0.78}, "Se2": {"Vzz_1e21_V_per_m2": -5.26, "asymmetry": 0.92}, "Br": {"Vzz_1e21_V_per_m2": -21.6, "asymmetry": 0.07, "isotope": "79Br", "quadrupole_coupling_size_MHz": 161, "highest_NQR_line_MHz": 80.8}, "Cl": {"Vzz_1e21_V_per_m2": -9.73, "asymmetry": 0.48, "Vzz_axis": "along b", "isotope": "35Cl", "quadrupole_coupling_size_MHz": 19.2, "highest_NQR_line_MHz": 9.97}}}, "ground_state": {"method": "r²SCAN+rVV10", "program": "dft", "energy_above_hull_meV_per_atom": 17, "magnetic_order": "ferromagnetic", "kind_of_order_is_decided_in_this_method": false}, "notes_on_the_results": {"notes": ["By Löwdin's projections, Cl's p orbital along the axis of Vzz holds 1.92 electrons, and the two across it 1.77 each on average. These counts move charge from anions to cations, so they compare only between sites with like neighbours, and to about 0.03 electron. In our tests an imbalance of under 0.2 electron followed the gradient poorly.", "Where the asymmetry is near 1, Vzz's sign and axis say little.", "The remaining notes are on the crystal's structure and ground state.", "Another structure of this formula, one from our own calculations in space group P3m1, lies 16 meV per atom below the crystal.", "The magnetic order is undecided, since the lowest states are too close to rank with confidence.", "The gap depends on the order: in r²SCAN+rVV10 and on the same k-points, another state, with opposed spins and no net moment, has a gap that is 0.06 eV wider."]}, "run_times": {"this_property": ["r²SCAN+rVV10 single point with electric field gradients (6 atoms, 288 k-points, spin-polarised): 89 s on 4 vCPUs (Intel Xeon).", "r²SCAN+rVV10 single point (6 atoms, 288 k-points, spin-polarised): 76 s on 4 vCPUs (Intel Xeon).", "Together these used 11 vCPU-minutes."]}}